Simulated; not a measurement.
{"material": "amorphous Zr₃₆Al₃₄Hf₃₀ oxide", "family": "amorphous high-κ oxides", "design": {"base": "Zr", "second": "Al", "second_percent": 34, "third": "Hf", "third_percent": 30, "fourth": null, "fourth_percent": 0, "nitrogen": 0}, "nominal_atomic_percent": {"Al": 12.01, "Hf": 10.6, "O": 64.66, "Zr": 12.72}, "method": "One cell of this glass, which learned potentials quenched from the melt and DFT then relaxed. One cell's values scatter about the glass's. Springs kept the hot anions from pairing. So fast a quench leaves more disorder than a real glass has, and the composition may really crystallise or unmix. VASP then calculated the cells in r²SCAN+rVV10 at one k-point, without spin. A cell counts as relaxed if no force is over 0.15 eV/Å. A learned potential proposes how the ions follow a strain or a field, and directions in which it slides are pinned. That can leave one cell's modulus a fifth too high. The moduli are Voigt's averages, an upper bound. Neighbours are counted within 1.32 times the cation's usual distance to its three nearest anions, and their means are over the cations. The mean bond length averages each kind of bond's median. The formation energy is from the elements' crystals and molecules, whose runs had their own cutoff and k-meshes, with no correction. The electrons' responses are plain r²SCAN's. The spectrum is of independent electrons on a finer mesh, with the empty bands raised by HSE06's shift. Tauc's line is fitted where α is 30,000 to 200,000 per cm, and no gap is given where it ends well below the cells' lowest transitions. The index is at 633 nm, from ε∞ in a finite field, with that spectrum's dispersion.", "check_against_measurements": {"summary": "Against measurements on dense films and bulk glasses of oxides and oxynitrides, this method's mean error, and its root-mean-square error in a change, were: density 1% low and 5% (45 cases); Young's modulus 18% low and 21% (29 cases); index 1% high and 3% (34 cases); dielectric constant κ 3% low and 37% (76 cases); Tauc gap 13% low and 23% (31 cases, and 1 with no value). Over amorphous materials of all sorts, they were 1% high and 2% for 50 bond lengths, and 1% high and 13% for 53 coordination numbers. No formation energy or thermal conductivity was compared.", "properties": {"density": {"bar": "met", "least_change_taken_as_resolved": "12%"}, "Young's modulus": {"bar": "missed, with an error in a change of 21% (23% among films), against a bar of 11% and 64% for predicting no change", "least_change_taken_as_resolved": "26%"}, "refractive index": {"bar": "missed, with an error in a change of 4.1% among films, against a bar of 3.5% and 19% for predicting no change", "least_change_taken_as_resolved": "7%"}, "dielectric constant κ": {"bar": "missed, with an error in a change of 37% (45% among films), against a bar of 15% and 90% for predicting no change", "least_change_taken_as_resolved": "57%"}, "Tauc gap": {"bar": "missed, with an error in a change of 23%, against a bar of 9% and 39% for predicting no change", "least_change_taken_as_resolved": "26%"}, "mean bond length": {"bar": "missed, with an error in a change of 2.7% among films, against a bar of 2% and 22% for predicting no change", "least_change_taken_as_resolved": "4%"}, "mean coordination number": {"bar": "missed, with an error in a change of 13% (15% among films), against a bar of 10% and 69% for predicting no change", "least_change_taken_as_resolved": "17%"}}}, "known_limit": "In the comparison with measurements, five of nine films with much La or Zr had a calculated κ of 1.6 to 1.8 times the measured one, though two of LaLuO₃ had a third too little. So a rise in κ that comes from adding either may not be real.", "atoms_in_the_cell": {"Al": 12, "Hf": 11, "O": 64, "Zr": 12}, "density_g_per_cm3": 6.421, "youngs_modulus_gpa": 153.786, "mean_coordination": 5.857, "mean_bond_length_angstrom": 2.041, "formation_energy_ev_per_atom": -3.548, "static_dielectric_constant": 18.43, "refractive_index": 2.039, "tauc_gap_ev": 5.338, "bulk_modulus_gpa": 137.599, "shear_modulus_gpa": 58.531, "electronic_dielectric_constant": 4.043, "hse06_gap_between_levels_at_gamma_ev": 5.177, "failures": [], "structure_from_the_learned_potential": {"cubic_cell_side_angstrom": 10.45, "positions_angstrom": {"Al": [[3.137, 6.035, 6.24], [9.599, 8.03, 1.918], [6.709, 2.943, 2.708], [5.437, 0.051, 2.02], [3.75, 0.037, 0.0], [7.293, 0.829, 4.65], [9.882, 10.42, 3.735], [8.158, 0.364, 7.853], [5.176, 5.742, 4.305], [7.086, 8.729, 3.671], [10.156, 5.144, 0.827], [3.525, 8.889, 7.891]], "Hf": [[0.564, 2.714, 9.638], [1.917, 1.258, 2.015], [0.308, 7.633, 5.065], [6.139, 8.883, 9.863], [5.466, 5.704, 8.806], [0.75, 9.408, 9.744], [4.092, 2.274, 4.193], [7.024, 6.102, 1.417], [6.89, 3.261, 6.418], [7.763, 3.387, 9.926], [1.845, 6.321, 9.027]], "O": [[1.294, 2.367, 7.705], [5.071, 2.558, 6.018], [10.32, 8.722, 3.419], [2.841, 7.76, 2.881], [9.9, 6.05, 7.083], [5.609, 7.001, 0.17], [7.877, 1.308, 9.324], [2.46, 2.843, 3.154], [6.861, 10.152, 0.887], [7.669, 1.371, 6.446], [0.02, 0.852, 9.954], [2.021, 4.831, 7.314], [2.982, 5.158, 1.77], [9.399, 3.375, 8.402], [7.229, 2.259, 1.194], [8.471, 5.203, 0.197], [7.634, 4.566, 2.669], [4.324, 1.311, 1.108], [2.117, 10.303, 0.571], [9.503, 2.874, 0.52], [2.606, 7.327, 7.428], [4.22, 9.386, 6.287], [6.783, 7.283, 4.709], [7.838, 7.77, 9.878], [10.216, 0.663, 5.287], [5.829, 1.246, 3.501], [9.706, 9.364, 0.794], [0.764, 4.806, 9.878], [1.678, 9.157, 5.365], [7.09, 9.373, 7.967], [5.008, 3.433, 2.613], [5.335, 6.225, 2.597], [6.828, 9.703, 5.273], [9.581, 6.027, 4.225], [2.093, 2.659, 0.553], [4.562, 9.187, 0.909], [2.443, 7.863, 10.198], [4.488, 10.072, 8.956], [7.123, 6.673, 7.406], [3.955, 2.865, 9.106], [9.65, 9.801, 8.076], [3.183, 0.391, 3.44], [6.433, 4.827, 5.18], [5.946, 4.449, 0.121], [8.706, 4.085, 5.846], [1.991, 9.894, 8.131], [8.163, 10.284, 3.344], [0.183, 7.558, 9.097], [10.434, 1.049, 2.462], [7.887, 7.702, 2.348], [9.044, 8.073, 5.991], [4.428, 5.073, 7.224], [7.87, 2.451, 4.05], [4.371, 7.043, 5.289], [4.992, 7.724, 8.278], [0.235, 4.291, 2.335], [6.738, 4.047, 8.205], [5.391, 9.157, 3.26], [0.614, 3.738, 4.912], [2.794, 1.694, 5.801], [0.081, 6.717, 1.408], [1.77, 6.255, 5.014], [3.634, 5.521, 9.831], [3.703, 4.57, 4.681]], "Zr": [[8.869, 7.822, 8.169], [9.349, 3.926, 3.777], [5.98, 8.325, 6.431], [8.125, 6.103, 5.673], [3.544, 8.949, 4.282], [1.945, 4.822, 3.492], [3.734, 7.098, 1.225], [0.07, 4.135, 6.888], [4.017, 3.605, 0.708], [1.338, 0.5, 6.458], [8.735, 0.795, 0.781], [3.404, 3.175, 7.31]]}}, "structure_relaxed_by_dft": {"cubic_cell_side_angstrom": 10.445, "positions_angstrom": {"Al": [[3.136, 6.029, 6.223], [9.603, 8.016, 1.944], [6.709, 2.948, 2.706], [5.437, 0.056, 2.015], [3.742, 0.044, 0.002], [7.281, 0.825, 4.654], [9.872, 10.404, 3.745], [8.154, 0.356, 7.849], [5.179, 5.742, 4.293], [7.073, 8.723, 3.667], [10.16, 5.135, 0.821], [3.518, 8.881, 7.892]], "Hf": [[0.571, 2.703, 9.629], [1.913, 1.264, 2.025], [0.293, 7.614, 5.117], [6.132, 8.882, 9.857], [5.47, 5.694, 8.792], [0.755, 9.385, 9.757], [4.089, 2.269, 4.191], [7.026, 6.1, 1.395], [6.893, 3.254, 6.413], [7.755, 3.374, 9.922], [1.849, 6.311, 9.011]], "O": [[1.301, 2.382, 7.698], [5.069, 2.567, 6.004], [10.301, 8.704, 3.453], [2.836, 7.738, 2.88], [9.942, 6.091, 7.027], [5.61, 6.997, 0.159], [7.885, 1.306, 9.316], [2.468, 2.858, 3.139], [6.863, 10.147, 0.886], [7.661, 1.362, 6.446], [0.027, 0.84, 9.939], [2.028, 4.839, 7.303], [2.974, 5.155, 1.76], [9.394, 3.388, 8.396], [7.238, 2.256, 1.2], [8.477, 5.196, 0.188], [7.64, 4.564, 2.659], [4.319, 1.31, 1.117], [2.113, 10.301, 0.583], [9.502, 2.864, 0.512], [2.605, 7.326, 7.414], [4.214, 9.379, 6.285], [6.756, 7.272, 4.697], [7.835, 7.765, 9.882], [10.199, 0.658, 5.296], [5.823, 1.246, 3.497], [9.716, 9.348, 0.814], [0.773, 4.796, 9.868], [1.668, 9.153, 5.366], [7.082, 9.367, 7.968], [5.014, 3.446, 2.621], [5.337, 6.227, 2.584], [6.805, 9.697, 5.268], [9.58, 6.038, 4.223], [2.097, 2.65, 0.545], [4.558, 9.184, 0.901], [2.448, 7.869, 10.175], [4.477, 10.068, 8.951], [7.119, 6.649, 7.412], [3.975, 2.888, 9.096], [9.645, 9.785, 8.073], [3.176, 0.394, 3.437], [6.429, 4.82, 5.171], [5.957, 4.455, 0.129], [8.7, 4.095, 5.854], [1.984, 9.877, 8.129], [8.154, 10.278, 3.347], [0.183, 7.533, 9.101], [10.423, 1.045, 2.472], [7.885, 7.696, 2.355], [8.989, 8.081, 5.988], [4.429, 5.086, 7.211], [7.849, 2.456, 4.068], [4.366, 7.044, 5.276], [4.989, 7.718, 8.274], [0.23, 4.278, 2.328], [6.73, 4.035, 8.201], [5.383, 9.153, 3.245], [0.614, 3.749, 4.906], [2.789, 1.689, 5.79], [0.088, 6.703, 1.422], [1.771, 6.262, 5.01], [3.634, 5.527, 9.833], [3.691, 4.582, 4.687]], "Zr": [[8.864, 7.808, 8.166], [9.339, 3.922, 3.773], [5.973, 8.321, 6.432], [8.102, 6.106, 5.654], [3.53, 8.939, 4.282], [1.936, 4.837, 3.482], [3.737, 7.09, 1.217], [0.076, 4.139, 6.882], [4.013, 3.608, 0.714], [1.334, 0.497, 6.465], [8.745, 0.789, 0.784], [3.41, 3.175, 7.297]]}}, "run_times": ["melt and quench on the learned potential PET-MAD-S 1.6 (with VASP's single points, to correct its pressure), 6 runs (99 to 102 atoms): 4,374 to 6,365 s each on 4 vCPUs (Intel Xeon).", "r²SCAN+rVV10 relaxation in VASP, 6 runs (99 to 102 atoms): 339 to 1,924 s each on 16 vCPUs (AMD EPYC, Intel Xeon).", "r²SCAN response to a field in VASP, 4 runs (99 to 102 atoms): 1,409 to 1,954 s each on 16 vCPUs (AMD EPYC).", "r²SCAN+rVV10 force constants in VASP, 4 runs (99 to 102 atoms): 483 to 690 s each on 16 vCPUs (AMD EPYC, Intel Xeon).", "r²SCAN+rVV10 elastic constants in VASP, 6 runs (99 to 102 atoms): 685 to 1,039 s each on 16 vCPUs (AMD EPYC, Intel Xeon).", "HSE06 levels in VASP, 4 runs (99 to 102 atoms): 132 to 243 s each on 16 vCPUs (AMD EPYC, Intel Xeon).", "r²SCAN optical spectrum in VASP, 4 runs (99 to 102 atoms): 640 to 1,505 s each on 16 vCPUs (AMD EPYC, Intel Xeon)."]}